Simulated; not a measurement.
{"material": "amorphous SiO₂/largely crystalline HfO₂ with an oxide layer of 75% Pb and 25% Sm", "family": "dipole layers between amorphous silica and largely crystalline hafnia", "design": {"dopant": "Pb", "codopant": "Sm", "share": 25}, "added_cations_1e14_per_cm2": {"Pb": 5.44, "Sm": 1.81}, "method": "Learned potentials made this structure. NEP89 quenched the two films, and PET-MAD relaxed them, and then, with every mass set to 25 u, melted the middle of the stack at 5000 K, held it at 3200 K for 4.5 ps, cooled it to 1400 K in 9 ps and then to 100 K, and relaxed it. r²SCAN in our DFT code at 500 eV (PAW, Γ point, dipole correction) then relaxed it for up to 12 steps, towards 0.12 eV/Å. Atoms tagged 0 stayed where the potentials put them, and those tagged 2 moved as one body. The undoped stacks' and crystalline oxides' values were calculated beforehand in our DFT code, with the same PAW files. A threshold shift is the vacuum step of a blank, which is the same stack with a layer of HfO₂, less this stack's. The learned potential is poor for open 4f shells, so it melted Y in place of Sm, and only the DFT relaxation tells the two apart. There Sm is trivalent, with its 4f electrons held in the core, so their levels are left out of the gap.", "check_against_measurements": "This method missed its check: for six elements, differences between mean shifts were 0.32 V off, where 0.25 was allowed and predicting no change gives 0.44. That supports a large change's direction, and not its size. The other quantities are unchecked. No measured shift was compared for Pb. No measured shift was compared for Sm.", "limits": "There is no silicon channel, gate metal or fixed charge, and the layer was put at the interface by hand. The potentials have no explicit long-range electrostatics. PET-MAD's energies favour large dipoles more than r²SCAN's do, so it probably exaggerates differences between layers. The slab's free faces can set its gap. The melt's height is fixed by an assumed volume for each oxide, which the added thickness mostly repeats.", "note": "This is one small glass. Its step scatters from glass to glass by 0.6 to 1.2 V, depending on the layer, so only the mean of many is a prediction. A state's shares are as our DFT code divides it among the atoms, and another division would give other shares.", "caution": "Some of these results are doubtful; see the notes after them.", "zero_of_the_shifts": "The blank only adds HfO₂ to HfO₂, which should shift nothing, yet its vacuum step lies 0.26 ± 0.05 V from that of the stack with no layer, for an unknown cause. So the zero of these shifts is unsure by about that much, and those from the blank were mostly more negative than the measured ones.", "threshold_shift_of_all_cells_V": {"mean": -0.701, "standard_error": 0.072, "cells": 126, "mean_from_the_stack_with_no_layer": -0.436}, "r2SCAN": {"vacuum_step_hafnia_less_silica_eV": -1.287, "slab_gap_eV": 3.229, "highest_filled_state_shares": {"O": 0.73, "Si": 0.01, "Hf": 0.03, "Pb": 0.22, "Sm": 0.0}, "lowest_empty_state_shares": {"O": 0.4, "Si": 0.01, "Hf": 0.09, "Pb": 0.5, "Sm": 0.0}, "threshold_shift_V": -0.575, "largest_force_left_eV_per_angstrom": 0.094, "dopants": {"Pb": {"effective_coordination_number": 3.82, "oxygen_bond_angstrom": 2.389, "share_of_its_oxygens_on_Si": 0.4, "share_of_its_oxygens_on_Hf": 0.65}, "Sm": {"effective_coordination_number": 5.02, "oxygen_bond_angstrom": 2.331, "share_of_its_oxygens_on_Si": 0.5, "share_of_its_oxygens_on_Hf": 0.6}}, "Si_O_Si_bridges": 45, "oxygens_on_one_Si": 7, "O_O_bonds": 0}, "structure_from_the_learned_potentials": {"cell_angstrom": [10.5, 10.5, 29.0], "elements": "O O O O Si O Si O O O O O Si O O Si Si Si O Si Si O O O Si O Si O O Si O O O Si O O O O O Si Si O O Si O O O O O Si Si O O O O O O Si Si O Si O O O Si Si O O Si O O Si O Hf Hf O O O O O O O O O O O O Hf O O Hf Hf O O O Hf Hf O O Hf O Hf Hf O Hf Hf Hf Hf O O Hf O Hf O O O O O O O O O O Hf O O O O Hf Hf Hf Hf O O O O Hf O Hf O O Hf O O O O Pb O O Pb O O Pb Sm Pb Pb Sm O O Pb O", "tags": "01001111001000010100011011110001001000001110110010001011111100011010110121211222221112211222122211121112112111222212111121112122211212222221211111111111111111111", "positions_angstrom": [[7.958, 3.794, 7.474], [6.063, 8.513, 9.873], [5.118, 6.359, 5.174], [9.864, 5.05, 5.924], [2.922, 9.68, 9.443], [0.398, 3.108, 9.268], [2.696, 2.025, 10.753], [6.63, 2.632, 11.681], [9.252, 0.925, 7.626], [0.346, 1.408, 5.493], [4.972, 4.327, 12.211], [6.62, 9.999, 7.488], [1.799, 3.466, 8.437], [5.679, 4.941, 7.263], [5.818, 0.955, 5.315], [0.092, 6.945, 11.983], [1.825, 1.175, 6.17], [6.548, 7.11, 10.498], [1.164, 7.209, 6.381], [4.845, 2.131, 5.866], [5.746, 4.946, 5.63], [6.371, 3.673, 9.542], [9.169, 2.476, 11.208], [1.703, 10.051, 6.176], [4.073, 3.223, 13.066], [3.605, 7.405, 12.882], [7.733, 6.299, 12.796], [5.606, 5.814, 10.46], [5.318, 7.782, 7.504], [0.31, 5.913, 6.955], [3.46, 8.271, 5.829], [4.883, 2.73, 14.393], [8.858, 8.914, 8.655], [5.643, 9.071, 8.437], [2.882, 8.847, 10.837], [2.117, 8.838, 8.255], [7.311, 4.863, 5.166], [4.976, 3.59, 5.114], [1.847, 2.175, 7.458], [2.095, 8.552, 6.656], [9.239, 7.43, 9.213], [1.05, 8.101, 12.594], [7.748, 0.64, 9.948], [9.296, 1.217, 5.996], [6.856, 7.461, 12.07], [2.917, 3.298, 9.641], [4.357, 10.012, 8.755], [9.771, 6.56, 7.981], [7.895, 6.71, 9.698], [6.4, 3.652, 7.947], [5.002, 7.804, 5.904], [8.697, 2.614, 5.42], [10.278, 7.42, 10.452], [8.28, 0.032, 5.447], [10.282, 0.495, 9.879], [1.224, 2.163, 11.49], [0.762, 5.496, 12.12], [8.965, 0.056, 8.986], [7.796, 1.543, 11.362], [2.717, 9.904, 13.466], [6.719, 10.214, 5.851], [3.318, 1.574, 5.592], [5.481, 2.404, 7.376], [3.789, 2.048, 11.924], [10.486, 2.041, 10.398], [8.514, 4.124, 5.978], [2.524, 0.702, 9.857], [6.064, 8.851, 5.226], [6.287, 4.226, 11.112], [7.876, 0.718, 12.725], [1.253, 4.799, 7.688], [2.608, 8.652, 12.487], [6.304, 2.347, 22.062], [8.753, 9.42, 19.702], [7.769, 2.344, 23.455], [0.197, 7.28, 20.265], [9.921, 4.048, 20.285], [1.051, 5.847, 22.066], [1.052, 9.352, 22.062], [1.054, 2.35, 22.072], [9.027, 9.36, 21.864], [3.815, 7.601, 23.821], [7.668, 0.568, 20.002], [8.525, 0.204, 15.43], [3.137, 4.232, 16.57], [6.621, 4.093, 23.884], [3.778, 9.361, 21.866], [0.867, 0.54, 18.271], [1.502, 10.192, 16.546], [3.814, 4.099, 23.832], [5.191, 7.595, 22.356], [7.774, 5.844, 23.454], [5.942, 1.411, 16.423], [1.376, 7.6, 23.874], [9.03, 2.348, 21.873], [5.185, 0.597, 22.354], [1.241, 3.689, 16.967], [8.07, 7.473, 19.726], [1.074, 2.568, 15.32], [10.435, 0.6, 22.357], [4.906, 0.696, 20.222], [7.763, 9.104, 16.153], [3.764, 9.296, 19.698], [6.627, 7.595, 23.88], [1.995, 6.009, 19.966], [6.206, 0.963, 18.56], [7.774, 9.349, 23.451], [3.316, 2.234, 19.689], [10.192, 0.567, 20.154], [0.048, 5.046, 15.765], [2.524, 5.847, 23.451], [6.301, 9.346, 22.066], [2.522, 2.348, 23.459], [9.061, 4.099, 23.828], [4.627, 9.874, 18.016], [1.37, 0.597, 23.883], [6.357, 4.582, 16.302], [8.828, 7.406, 16.132], [5.18, 7.888, 20.269], [5.941, 8.719, 15.452], [9.061, 0.597, 23.829], [10.221, 2.232, 18.032], [4.809, 2.617, 18.452], [4.921, 3.31, 16.489], [6.618, 0.597, 23.88], [2.781, 4.162, 19.964], [3.812, 0.6, 23.828], [1.373, 4.101, 23.886], [10.439, 7.6, 22.352], [8.988, 2.273, 19.66], [9.377, 5.862, 19.571], [10.438, 4.097, 22.36], [2.335, 0.299, 19.688], [9.028, 5.85, 21.868], [9.066, 7.601, 23.822], [3.781, 5.845, 21.868], [2.522, 9.352, 23.45], [3.778, 2.352, 21.874], [5.186, 4.094, 22.359], [8.658, 3.608, 14.649], [6.302, 5.843, 22.069], [8.358, 5.223, 15.906], [2.766, 7.608, 19.168], [8.488, 5.319, 17.916], [2.194, 2.16, 18.014], [7.422, 2.57, 18.569], [3.123, 5.683, 11.383], [2.708, 4.046, 13.312], [9.259, 6.821, 12.91], [6.232, 7.231, 18.511], [7.293, 9.532, 18.058], [7.21, 6.128, 14.313], [0.711, 0.363, 14.552], [0.399, 4.003, 13.801], [4.998, 6.758, 14.735], [0.548, 7.631, 16.875], [7.365, 1.846, 14.492], [10.056, 9.344, 18.178], [0.776, 5.495, 18.449], [4.17, 10.313, 15.805], [7.579, 4.959, 11.895]]}, "structure_after_r2SCAN": {"cell_angstrom": [10.5, 10.5, 29.0], "elements": "O O O O Si O Si O O O O O Si O O Si Si Si O Si Si O O O Si O Si O O Si O O O Si O O O O O Si Si O O Si O O O O O Si Si O O O O O O Si Si O Si O O O Si Si O O Si O O Si O Hf Hf O O O O O O O O O O O O Hf O O Hf Hf O O O Hf Hf O O Hf O Hf Hf O Hf Hf Hf Hf O O Hf O Hf O O O O O O O O O O Hf O O O O Hf Hf Hf Hf O O O O Hf O Hf O O Hf O O O O Pb O O Pb O O Pb Sm Pb Pb Sm O O Pb O", "tags": "01001111001000010100011011110001001000001110110010001011111100011010110121211222221112211222122211121112112111222212111121112122211212222221211111111111111111111", "positions_angstrom": [[7.958, 3.794, 7.474], [6.059, 8.498, 9.873], [5.118, 6.359, 5.174], [9.864, 5.05, 5.924], [2.936, 9.637, 9.418], [0.409, 3.075, 9.276], [2.765, 1.974, 10.666], [6.758, 2.583, 11.669], [9.252, 0.925, 7.626], [0.346, 1.408, 5.493], [5.123, 4.266, 12.214], [6.62, 9.999, 7.488], [1.799, 3.466, 8.437], [5.679, 4.941, 7.263], [5.818, 0.955, 5.315], [0.174, 6.873, 11.868], [1.825, 1.175, 6.17], [6.57, 7.088, 10.47], [1.164, 7.209, 6.381], [4.845, 2.131, 5.866], [5.746, 4.946, 5.63], [6.367, 3.617, 9.533], [9.284, 2.347, 11.287], [1.703, 10.051, 6.176], [4.15, 3.12, 12.92], [3.708, 7.337, 12.809], [7.857, 6.2, 12.677], [5.654, 5.776, 10.448], [5.318, 7.782, 7.504], [0.31, 5.913, 6.955], [3.46, 8.271, 5.829], [4.826, 2.459, 14.22], [8.858, 8.914, 8.655], [5.643, 9.071, 8.437], [2.939, 8.692, 10.721], [2.117, 8.838, 8.255], [7.311, 4.863, 5.166], [4.976, 3.59, 5.114], [1.847, 2.175, 7.458], [2.095, 8.552, 6.656], [9.238, 7.436, 9.196], [1.169, 7.96, 12.549], [7.777, 0.682, 9.846], [9.296, 1.217, 5.996], [6.954, 7.388, 12.032], [2.947, 3.272, 9.592], [4.357, 10.012, 8.755], [9.771, 6.56, 7.981], [7.892, 6.706, 9.63], [6.4, 3.652, 7.947], [5.002, 7.804, 5.904], [8.697, 2.614, 5.42], [10.284, 7.493, 10.417], [8.28, 0.032, 5.447], [10.321, 0.428, 9.848], [1.308, 2.109, 11.445], [0.813, 5.414, 11.812], [8.989, 0.035, 8.956], [7.854, 1.453, 11.309], [2.786, 9.91, 13.156], [6.719, 10.214, 5.851], [3.318, 1.574, 5.592], [5.481, 2.404, 7.376], [3.937, 1.981, 11.736], [10.548, 1.959, 10.373], [8.514, 4.124, 5.978], [2.497, 0.641, 9.823], [6.064, 8.851, 5.226], [6.39, 4.165, 11.088], [7.867, 0.456, 12.536], [1.253, 4.799, 7.688], [2.71, 8.549, 12.36], [6.436, 1.822, 21.58], [8.896, 8.947, 19.234], [7.9, 1.82, 22.973], [0.35, 6.799, 19.811], [10.027, 3.539, 19.823], [1.182, 5.322, 21.583], [1.183, 8.827, 21.58], [1.185, 1.826, 21.59], [9.158, 8.836, 21.382], [3.946, 7.076, 23.339], [7.801, 0.097, 19.598], [8.635, -0.156, 15.199], [3.24, 3.973, 16.361], [6.753, 3.568, 23.402], [3.91, 8.837, 21.384], [1.034, 0.056, 17.77], [1.59, 9.741, 16.031], [3.945, 3.574, 23.35], [5.322, 7.071, 21.874], [7.905, 5.319, 22.972], [5.838, 0.98, 16.127], [1.508, 7.075, 23.392], [9.161, 1.823, 21.391], [5.316, 0.073, 21.872], [1.373, 3.265, 16.592], [8.214, 7.012, 19.288], [1.232, 2.238, 14.899], [10.567, 0.075, 21.875], [5.014, 0.146, 19.773], [7.963, 8.668, 15.794], [3.876, 8.762, 19.229], [6.758, 7.07, 23.398], [2.109, 5.512, 19.494], [6.322, 0.458, 18.168], [7.905, 8.824, 22.969], [3.414, 1.729, 19.239], [10.335, 0.086, 19.662], [0.153, 4.67, 15.463], [2.655, 5.322, 22.969], [6.432, 8.822, 21.584], [2.653, 1.824, 22.977], [9.192, 3.574, 23.346], [4.775, 9.329, 17.587], [1.501, 0.072, 23.401], [6.452, 4.087, 15.946], [9.029, 6.959, 15.86], [5.287, 7.345, 19.8], [6.15, 8.33, 15.098], [9.192, 0.072, 23.347], [10.484, 1.813, 17.606], [5.038, 2.267, 18.269], [4.946, 2.941, 16.285], [6.75, 0.073, 23.398], [2.752, 3.607, 19.496], [3.943, 0.075, 23.346], [1.504, 3.576, 23.404], [10.57, 7.075, 21.87], [9.146, 1.77, 19.17], [9.501, 5.378, 19.156], [10.569, 3.572, 21.878], [2.456, -0.224, 19.196], [9.16, 5.325, 21.386], [9.197, 7.076, 23.339], [3.912, 5.32, 21.386], [2.654, 8.827, 22.967], [3.91, 1.827, 21.392], [5.317, 3.569, 21.877], [8.762, 3.297, 14.345], [6.434, 5.318, 21.587], [8.48, 4.838, 15.62], [2.885, 7.091, 18.654], [8.486, 4.792, 17.61], [2.486, 1.62, 17.438], [7.654, 1.96, 17.95], [3.219, 5.619, 11.258], [2.795, 3.979, 13.064], [9.372, 6.735, 12.84], [6.381, 6.736, 18.05], [7.409, 9.054, 17.671], [7.315, 5.861, 14.149], [0.73, 0.088, 14.134], [0.402, 3.687, 13.362], [5.089, 6.404, 14.54], [0.764, 7.135, 16.391], [7.377, 1.569, 14.377], [10.19, 8.89, 17.698], [0.835, 5.034, 18.019], [4.268, 9.873, 15.401], [7.744, 4.907, 11.711]]}, "notes_on_the_results": {"known_limit": "Where our DFT code holds a lanthanide's 4f shell in the core, it uses pslibrary's PAW files with an added f projector. That projector was set by agreement with VASP, so a repeat in VASP isn't wholly independent. "}, "run_times": ["melt and quench of 2 cells with the learned potential PET-MAD, 64 runs (161 atoms): 2,015 to 6,331 s each on 4 vCPUs (AMD EPYC, Intel Xeon).", "r²SCAN relaxation in our DFT code, 127 runs (161 atoms): 126 to 974 s each on 16 vCPUs (AMD EPYC, Intel Xeon).", "HSE06 single point in our DFT code, 4 runs (161 atoms): 677 to 1,255 s each on 16 vCPUs (AMD EPYC, Intel Xeon)."]}